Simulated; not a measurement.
{"formula": "Sr2SiO4", "space_group": "Fddd", "property": "refractive index and optical absorption", "method": {"name": "r²SCAN by independent particles, moved to HSE06's gap, without excitons, local fields, phonons or spin–orbit coupling", "program": "dft", "known_error": "In our tests on 54 crystals with direct gaps over 1.2 eV, it missed the refractive index measured below the gap by 3% on average, while Abbe numbers were about a quarter too high, and absorption near the edge was often only half the measured."}, "notes": ["The remaining notes are on the crystal's structure and ground state.", "The gap in r²SCAN is typically 20 to 30% too narrow, by our tests."], "caution": "The crystal's structure or ground state is in some doubt; see the notes after the results.", "structure": {"origin_choice": 2, "cell": {"a": 6.404, "b": 10.188, "c": 12.957}, "sites": [["Sr", "16f", 0.125, 0.4396, 0.125], ["Si", "8a", 0.125, 0.125, 0.125], ["O", "32h", 0.026, 0.2762, 0.4422]], "relaxed_in": "r²SCAN", "starting_structure": "a calculated one from the Open Quantum Materials Database"}, "values": {"refractive_index_at_long_wavelengths": 1.68, "electronic_permittivity": 2.83, "refractive_index_at_589_nm": 1.7, "refractive_index_at_589_nm_by_polarisation": {"along a": 1.7, "along b": 1.7, "along c": 1.69}, "birefringence_at_long_wavelengths": 0.007, "birefringence_at_589_nm": 0.008, "abbe_number": 59, "onset_of_direct_absorption_at_1_per_μm_eV": 6.33, "onset_above_band_gap_eV": 0.65, "onset_of_direct_absorption_at_10_per_μm_eV": 7.07, "direct_absorption_at_589_nm_per_μm": 0, "efficiency_of_an_ideal_solar_cell_0.5_μm_thick_by_direct_absorption_percent": 0.0}, "measured": ["Measured on Sr2SiO4 (phase not stated): refractive index 1.7275 (at 589 nm, least principal value).", "Measured on Sr2SiO4 (P21/c): refractive index 1.756 (at 589 nm, greatest principal value, immersion).", "Measured on Sr2SiO4 (monoclinic, P21/c): refractive index 1.728 (at 589 nm, least principal value).", "Measured on Sr2SiO4 (phase not stated): refractive index 1.756 (at 589 nm, greatest principal value).", "Measured on Sr2SiO4 (P21/c): refractive index 1.732 (at 589 nm, middle principal value, immersion).", "Measured on Sr2SiO4 (P21/c): refractive index 1.7275 (at 589 nm, least principal value, immersion)."], "ground_state": {"method": "r²SCAN", "program": "dft", "energy_above_hull_meV_per_atom": 53, "magnetic_order": "none"}, "notes_on_the_results": {"notes": ["Every transition is moved up by 1.04 eV, which makes the least direct gap 5.93 eV, as in HSE06. The band gap in HSE06 is 5.67 eV, and without phonons nothing is absorbed between the two.", "The transition across r²SCAN's least direct gap, at Γ, is weak: its Kane energy 2|p|²/m is 0.19 eV, as a mean over polarisations (0.58 along a, 0.00 along b and 0.00 along c). The first transition at that point whose mean Kane energy is 1 eV or more lies 0.89 eV higher.", "Direct absorption that is under 1 per μm, but can still matter in a thick piece, begins at the least direct gap of 5.93 eV.", "Some polarisation reaches 1 per μm at 6.14 eV, and at 6.38 eV all of them do, a spread of 0.23 eV. By axis, it is first reached at 6.34 eV along a, 6.14 eV along b and 6.38 eV along c.", "Up to 13 eV, the mean ε₂, smoothed, has peaks of 1.5 at 7.8 eV, 3.1 at 9.3 eV and 4.1 at 10.6 eV.", "The onsets share the error of HSE06's gap. In our tests on crystals other than halides to which it gave 4 to 6 eV, HSE06 missed 14 measured band gaps by 0.4 eV on average, nearly always too narrow, and 28 edges of absorption by as much, either way.", "The remaining notes are on the crystal's structure and ground state.", "The crystal lies 53 meV per atom above another structure of this formula, one from the Materials Project in space group P2_1/c."]}, "run_times": {"this_property": ["HSE06 single point with band energies (14 atoms, 3×3×3 k-mesh, bands at 5 k-points): 17 s on 16 vCPUs (AMD EPYC).", "r²SCAN single point with independent-particle optics, 2 runs (14 atoms, 105 k-points): 15 s (1 k-point for the optics, 48 empty bands) and 2.3 min (65 empty bands) on 4 vCPUs (AMD EPYC).", "Together these used 15 vCPU-minutes."]}}